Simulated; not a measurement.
{"step": "Ru(dmbd)(CO)2* → Ru(CO)2* + dmbd*", "abbreviations": {"dmbd": "2,3-dimethylbutadiene, C6H10"}, "face": "RuAl(110)", "about": "Part of a network of reactions for the thermal atomic layer deposition of RuAl on itself. The slab was cut from the crystal at rev-vdW-DF2's lattice (a = 2.993 Å), and is 6.3 Å thick, with its lowest 50% of atoms held and Al and Ru outermost. In rev-vdW-DF2 its surface energy is 42% above that of the lowest face that was tried, (100), at chemical potentials midway between those of the film's equilibria with its two neighbouring solids. In rev-vdW-DF2's tests of this slab with Cl, CO and an adatom, a finer k-mesh than the energies' moved an energy of adsorption by up to 0.007 eV (0.4%), a wider cell (where the site was the same) by 0.01 eV (0.6%), and more held layers by 0.05 eV (2.7%), where the percentages are of those energies' mean size. The clean slab has no moment in rev-vdW-DF2, but r²SCAN+rVV10 has a magnetic state that is 1 meV an atom lower, which isn't used.", "method": "Plane-wave PAW DFT in our DFT code. rev-vdW-DF2 made the structures and vibrations, from starts that learned potentials proposed, and r²SCAN+rVV10, optB88-vdW and RPBE are single points on those structures. optB88-vdW is close kin to rev-vdW-DF2, so their agreement shows little, and RPBE has no dispersion, so it binds large fragments too weakly. A star marks what is adsorbed. Each fragment is alone in its cell on a clean face, where a film that grows is crowded and rough. Energies are electronic, with no zero-point energy unless they say so. The slab is Al56Ru56, with its lowest 56 atoms held, in a cell of 1.77 nm² by 25 Å, with a dipole correction. Its k-mesh is 2×2 shifted for structures and 3×3 shifted for energies, which are extrapolated from a Gaussian smearing of 0.2 eV. Each energy had a search for lower electronic states. rev-vdW-DF2's also tested for a magnet, and the other methods have spin only where it found one. Wavenumbers are with the slab held still, so by the reduced mass the stretch of a bond to one of its atoms is too low, by up to about half where that atom is much the lighter. Reactants and products are each at their lowest found, and apart, from runs that aren't among those timed here. Atoms count as bonded within 1.22 times the sum of their covalent radii plus 0.1 Å, and hollows of different stacking aren't told apart.", "search": "The learned potential PET-MAD began 32 scans, and refined the lowest, which it also tried at 24 other places. Another learned potential climbed from 32 copies of the lowest tops. DFT tried 2 of the lowest paths, and a lower one may exist. Moves between sites and conformers are taken to be faster than the step. One calculator jumped between all these structures, which is the likely cause of any warning on its trajectory's energy.", "known_errors": ["Against 15 barriers of small molecules on Ru, Rh, Ir and NiAl, derived from measurements (three are those of functionals that match molecular beams, one of them RPBE), the mean absolute error was 0.41 eV (46% of the mean size) in rev-vdW-DF2, 0.50 (55%) in r²SCAN+rVV10, 0.35 (39%) in optB88-vdW and 0.16 (18%) in RPBE. On average rev-vdW-DF2 put the 7 from the gas 0.56 eV (77%) too low, the 5 splittings on the surface 0.29 eV (31%) too low and the 3 recombinations 0.28 eV (22%) too high. In rev-vdW-DF2, 29 differences between them of over 0.2 eV (0.87 on average) were 58% off, and 86% had the right sign. So rev-vdW-DF2 missed our pass mark (0.2 eV and 25%, with differences under 50% off and 85% right in sign). RPBE met it. Trends between faces are barely tested. No measured case had a halogen, a precursor or a large ligand, or was on Mo or a silicide.", "In all 26 whole reactions that were checked against tabulated enthalpies (of metal halides, carbonyls and RuO₄), all four methods put the way from the gaseous precursor to the film too far uphill, by a mean 1.6 to 1.9 eV a molecule (47% to 57% of the mean size). Their spread doesn't show this error, and how it's shared among the steps is unknown.", "A random 162 steps were searched again on PET-MAD alone, about three times as hard and from another seed. In rev-vdW-DF2 its top was over 0.1 eV lower (about 14% of a typical barrier) in 24, and that much higher in 11. Only 10 of the lower ones were converged saddles that lead to the products, and those were at most 0.5 eV lower.", "As a test of the program alone, VASP made r²SCAN+rVV10 single points on the same structures for 1099 steps of smaller fragments without spin. Its barriers differed from our DFT code's by a mean 0.004 eV (0.6% of their mean size), and by at most 0.03."], "outcome": "The top is a saddle that was converged on DFT's forces, with a negative curvature along its mode. DFT relaxations from its two sides gave the structures before and after it. Those could stop at 0.05 eV/Å, so either may be a shelf and no true minimum. The saddle's mode hardly changes the reacting Ru–C distance, so it's mainly another motion, such as a turn, a slide or an approach to the slab.", "top_above_the_reactants_eV": {"rev-vdW-DF2": 1.1, "r²SCAN+rVV10": 1.13, "optB88-vdW": 1.06, "RPBE": 1.52, "range": "0.46 eV, 38% of their mean size (0.07 eV without RPBE)"}, "reaction_energy_eV": {"rev-vdW-DF2": -0.16, "r²SCAN+rVV10": -0.11, "optB88-vdW": -0.18, "RPBE": -0.03, "range": "0.15 eV, 125% of their mean size (0.07 eV without RPBE)", "signs": "too near zero to tell"}, "rates": {"about": "By transition-state theory, at kT/h over the highest in free energy of the top and the two sides, with no tunnelling, diffusion or count of equivalent paths. Where two fragments meet, a constant is per site, and is to be multiplied by both coverages. The adsorbate's atoms vibrate harmonically on a rigid slab, with imaginary modes and those under 50 cm⁻¹ raised to that, which understates the entropy of what is loosely bound.", "°C": [200, 300, 400], "forward": {"rev-vdW-DF2_zero_point_change_to_the_top_eV": -0.06, "rev-vdW-DF2_prefactor_over_the_top_at_300_°C_per_s": "6.2e+11", "log10_rate_constant_per_s": {"rev-vdW-DF2": [0.7, 2.6, 4.0], "r²SCAN+rVV10": [0.4, 2.4, 3.8], "optB88-vdW": [1.1, 3.0, 4.3], "RPBE": [-3.8, -1.1, 0.9], "range": [4.9, 4.1, 3.4], "range_without_RPBE": [0.7, 0.6, 0.5]}}, "backward": {"rev-vdW-DF2_zero_point_change_to_the_top_eV": -0.08, "rev-vdW-DF2_prefactor_over_the_top_at_300_°C_per_s": "1.3e+12", "log10_rate_constant_per_s": {"rev-vdW-DF2": [-0.4, 1.8, 3.3], "r²SCAN+rVV10": [-0.3, 1.9, 3.5], "optB88-vdW": [-0.2, 2.0, 3.5], "RPBE": [-3.5, -0.8, 1.2], "range": [3.3, 2.8, 2.3], "range_without_RPBE": [0.2, 0.2, 0.2]}}}, "in_rev-vdW-DF2": {"apart": {"Ru(dmbd)(CO)2*": "Ru to 2 Al and 2 Ru; C to 1 Ru; H to 1 Ru; C to 1 Al and 2 Ru (×2); O to 1 Ru (×2)", "Ru(CO)2*": "Ru to 2 Al and 2 Ru; C to 1 Al and 2 Ru (×2); O to 1 Ru", "dmbd*": "C to 1 Ru (×4)"}, "along_the_path": {"before": {"eV_against_the_top_on_the_structures_mesh": -0.79, "parting_Ru1–C11_Å": 2.12, "bonded": "Ru to 2 Al and 2 Ru; C to 1 Al and 2 Ru (×3); H to 1 Ru; C to 1 Ru (×2); O to 1 Ru"}, "top": {"eV_against_the_top_on_the_structures_mesh": 0.0, "parting_Ru1–C11_Å": 2.15, "bonded": "Ru to 2 Al and 2 Ru; C to 1 Al; C to 1 Ru (×2); C to 1 Al and 2 Ru (×2); O to 1 Ru"}, "after": {"eV_against_the_top_on_the_structures_mesh": -0.69, "parting_Ru1–C11_Å": 3.43, "bonded": "Ru to 2 Al and 2 Ru; C to 1 Al and 1 Ru (×2); H to 1 Ru; C to 1 Ru (×2); C to 1 Al and 2 Ru (×2); O to 1 Ru"}}, "at_the_top": {"bonds_to_the_slab_Å": {"Ru1–Al(s)": [2.48, 2.58], "Ru1–Ru(s)": [2.81, 2.85], "C2–Al(s)": [2.18], "C5–Ru(s)": [2.23], "C10–Ru(s)": [2.31], "C18–Ru(s)": [2.02, 2.4], "C18–Al(s)": [2.39], "O19–Ru(s)": [2.22], "C20–Ru(s)": [1.97, 2.05], "C20–Al(s)": [2.43]}, "own_bonds_Å": {"C2–C5": 1.47, "C5–C6": 1.51, "C5–C10": 1.46, "Ru1–C11": 2.15, "C10–C11": 1.46, "C10–C14": 1.52, "Ru1–C18": 1.96, "C18–O19": 1.25, "Ru1–O21": 2.24, "C20–O21": 1.24}, "bader_charge_e": -2.26, "bader_charges_e": {"Ru1": -0.11, "C2": -0.46, "C5": -0.08, "C6": 0.02, "C10": -0.08, "C11": -0.15, "C14": 0.01, "C18": 0.31, "O19": -1.09, "C20": 0.34, "O21": -1.1}, "work_function_eV": {"clean": 4.91, "with_it": 4.62}, "d_band_centre_of_the_bonded_atoms_when_clean_eV": -0.83, "largest_move_of_a_slab_atom_Å": 0.25, "wavenumbers_cm-1": "64i 86 98 140 152 165 174 184 201 210 229 232 261 280 286 325 339 365 375 382 392 421 423 426 437 505 523 548 578 637 700 830 872 948 953 974 983 1010 1043 1140 1158 1239 1312 1335 1359 1366 1374 1392 1406 1427 1433 1440 1453 2618 2626 2901 2905 2970 2986 3028 3041 3054 3058", "structure_Å": "Ru1 0.00 0.00 1.92; C2 5.64 -1.08 2.14; H3 6.58 -0.71 2.58; H4 5.46 -2.12 2.42; C5 4.51 -0.13 2.24; C6 4.94 1.23 2.73; H7 5.34 1.15 3.75; H8 5.80 1.64 2.12; H9 4.14 1.99 2.73; C10 3.16 -0.66 2.40; C11 2.02 0.24 2.62; H12 1.40 -0.05 3.52; H13 2.27 1.30 2.65; C14 2.99 -2.05 2.99; H15 3.25 -2.00 4.06; H16 3.63 -2.83 2.54; H17 1.95 -2.40 2.91; C18 0.03 1.93 1.60; O19 0.58 2.92 2.15; C20 -0.28 -2.48 1.40; O21 -0.27 -2.12 2.59; Al(s) 1.25 0.76 -0.09; Al(s) -1.39 -0.88 -0.06; Ru(s) 1.13 -1.83 0.05; Ru(s) -1.27 1.70 0.08; Al(s) 6.10 -0.93 0.02; Ru(s) 3.60 -0.15 0.20; Ru(s) 1.14 3.40 0.06; Ru(s) -1.28 -3.54 0.08"}}, "notes": ["Whatever has over nine atoms other than H is in a wider cell than the rest. Each energy is taken against its own cell's clean slab."], "run_times": ["a search for a fragment's poses with the learned potential PET-MAD (133 atoms): 1,157 s on 16 vCPUs (AMD EPYC).", "a search for a step's saddles with the learned potential PET-MAD (133 atoms): 2,360 s on 16 vCPUs (AMD EPYC).", "rev-vdW-DF2 search for a saddle and its ends in our DFT code, with the learned potential PET-MAD choosing the steps, 2 runs (133 atoms): 1,763 to 8,124 s each on 16 vCPUs (AMD EPYC, Intel Xeon).", "rev-vdW-DF2 relaxation of a slab in our DFT code (112 atoms): 59 s on 16 vCPUs (Intel Xeon).", "rev-vdW-DF2 single point on a slab in our DFT code, with a search for lower electronic states, 3 runs (112 to 133 atoms): 43 to 1,091 s each on 16 vCPUs (AMD EPYC, Intel Xeon).", "r²SCAN+rVV10 single point on a slab in our DFT code, with a search for lower electronic states, 2 runs (112 to 133 atoms): 177 to 312 s each on 16 vCPUs (AMD EPYC).", "optB88-vdW single point on a slab in our DFT code, with a search for lower electronic states, 2 runs (112 to 133 atoms): 91 to 302 s each on 16 vCPUs (AMD EPYC, Intel Xeon).", "RPBE single point on a slab in our DFT code, with a search for lower electronic states, 2 runs (112 to 133 atoms): 61 to 69 s each on 16 vCPUs (AMD EPYC).", "searches for saddles and their ends with a learned potential, and not DFT (133 atoms): 38 s on one shared H100.", "rev-vdW-DF2 force constants of an adsorbate by finite differences in our DFT code, 4 runs (133 atoms): 852 to 2,102 s each on 16 vCPUs (AMD EPYC, Intel Xeon)."]}